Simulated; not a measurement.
{"formula": "CoAsTe", "space_group": "P2_13", "property": "electric field gradients and quadrupole couplings", "method": {"name": "r²SCAN", "program": "dft", "known_error": "In our tests on 74 crystals, 83 quadrupole couplings of various elements lay typically 10% from the measured ones, and within 25% four times in five, though small ones can be far off."}, "notes": ["The gradients are for atoms at rest. Vzz is the tensor's principal value of largest size. A coupling is the size of eQVzz/h, for the isotope's tabulated quadrupole moment Q (Stone, IAEA, INDC(NDS)-0833, 2021).", "Spin–orbit coupling is left out, which can move the gradients at and beside Te. In our tests it moved some heavy elements' by next to nothing, and Bi's in Bi₂Se₃ by over half."], "caution": "The crystal's structure or ground state is in some doubt; see the notes after the results.", "values": {"sites": {"Co": {"Vzz_1e21_V_per_m2": -4.0, "asymmetry": 0.0, "isotope": "59Co", "quadrupole_coupling_size_MHz": 40.7, "highest_NQR_line_MHz": 8.72}, "As": {"Vzz_1e21_V_per_m2": 18.4, "asymmetry": 0.0, "Vzz_axis": "along ⟨111⟩ (towards a neighbouring Te)", "isotope": "75As", "quadrupole_coupling_size_MHz": 138, "highest_NQR_line_MHz": 69.2}, "Te": {"Vzz_1e21_V_per_m2": 20.3, "asymmetry": 0.0}}}, "structure": {"cell": {"a": 5.989}, "sites": [["Co", "4a", 0.2605, 0.2605, 0.2605], ["As", "4a", 0.8757, 0.8757, 0.8757], ["Te", "4a", 0.6237, 0.6237, 0.6237]], "relaxed_in": "r²SCAN", "starting_structure": "a calculated one from the Alexandria database"}, "ground_state": {"method": "r²SCAN", "program": "dft", "energy_above_hull_meV_per_atom": 33, "magnetic_order": "none"}, "notes_on_the_results": {"notes": ["Among the atoms of As, Vzz lies along 4 different directions.", "By Löwdin's projections, As's p orbital along the axis of Vzz holds 0.99 electrons, and the two across it 1.28 each on average. These counts move charge from anions to cations, so they compare only between sites with like neighbours, and to about 0.03 electron. In our tests such counts followed large changes of a gradient, but not always those of about 10%.", "The remaining notes are on the crystal's structure and ground state.", "Another structure of this formula, one built by analogy with a form of CoAsSe, in space group Pbca, lies 33 meV per atom below the crystal.", "Without spin–orbit coupling, a narrow gap in r²SCAN of a compound of Sb, Te, Hg or Tl can be too wide as well as too narrow."]}, "run_times": {"this_property": ["r²SCAN single point with electric field gradients (12 atoms, 250 k-points): 26 s on 4 vCPUs (Intel Xeon).", "r²SCAN single point (12 atoms, 250 k-points): 38 s on 4 vCPUs (Intel Xeon).", "Together these used 4.3 vCPU-minutes."]}}